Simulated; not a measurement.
{"formula": "Zr3Ir2Cu", "space_group": "Cmmm", "property": "relaxed structure and formation energy", "method": {"name": "r²SCAN", "program": "dft", "known_error": "On alloys and other crystals with few anions or none in our tests, it missed measured formation enthalpies by 0.05 eV per atom and volumes by 1.5% on average. Its competing phases and elements may have used any of our builds. Put on one zero, their energies agreed within 0.13 meV per atom in nine of ten, but about one magnetic run in fifty ended in another state."}, "notes": ["The values with spin–orbit coupling rest on a further run, with no atom moved. All the others leave it out.", "The hull is built from a list of measured and predicted phases of these elements, in the same method. Most of those were relaxed by a learned potential and then loosely by DFT, which in a few left the potential's cell as it was.", "In our tests the cohesive energies of 22 transition metals missed by 0.4 eV per atom on average, and a compound carries its elements' errors in proportion.", "The states at the Fermi level are averaged over about 0.1 eV.", "A label such as Zr1 counts that element's sites, in the structure's order.", "The formation energy is relative to ω-Zr (lower in r²SCAN than its usual form), fcc Ir and fcc Cu.", "Our list of phases has no other structure of this formula, so none was compared."], "structure": {"cell": {"a": 4.616, "b": 13.912, "c": 6.606}, "sites": [["Zr", "4k", 0, 0, 0.2522], ["Zr", "8n", 0, 0.3333, 0.2504], ["Ir", "2b", 0.5, 0, 0], ["Ir", "2c", 0.5, 0, 0.5], ["Ir", "4i", 0, 0.1638, 0], ["Cu", "4j", 0, 0.174, 0.5]], "relaxed_in": "r²SCAN", "before_relaxation": {"source": "a calculated one from the Alexandria database", "space_group": "Cmmm", "cell": {"a": 4.661, "b": 14.021, "c": 6.62}, "sites": [["Zr", "4k", 0, 0, 0.251], ["Zr", "8n", 0, 0.3335, 0.2499], ["Ir", "2b", 0.5, 0, 0], ["Ir", "2c", 0.5, 0, 0.5], ["Ir", "4i", 0, 0.164, 0], ["Cu", "4j", 0, 0.1726, 0.5]]}}, "values": {"formation_energy_eV_per_atom": -0.654, "energy_above_hull_meV_per_atom": 96, "cohesive_energy_eV_per_atom": 6.52, "band_gap_eV": 0.0, "states_at_fermi_level_per_eV_per_atom": 0.63, "unenhanced_sommerfeld_coefficient_mJ_per_K2_per_mol_of_atoms": 1.48, "density_g_per_cm3": 11.3, "volume_Å3_per_atom": 17.68, "magnetic_order": "none", "formation_energy_with_spin_orbit_eV_per_atom": -0.65, "band_gap_with_spin_orbit_eV": 0.0, "states_at_fermi_level_with_spin_orbit_per_eV_per_atom": 0.62, "dimensions_of_bonding": 3, "is_polar": false, "nearest_neighbours_Å": {"Zr–Cu": 2.76, "Zr–Ir": 2.82}, "neighbours": {"Zr1": "6 Ir (2 at 2.82, 2 at 2.83 and 2 at 2.85 Å), 2 Cu at 2.92 Å and 6 Zr (5 at 3.27 and 1 at 3.33 Å)", "Zr2": "3 Cu (1 at 2.76 and 2 at 2.84 Å), 5 Ir (2 at 2.84, 2 at 2.85 and 1 at 2.88 Å) and 6 Zr (4 at 3.27, 1 at 3.30 and 1 at 3.31 Å)", "Ir1": "8 Zr at 2.85 Å and 6 Ir (4 at 3.24 and 2 at 3.30 Å)", "Ir2": "8 Zr (4 at 2.83 and 4 at 2.85 Å), 2 Ir at 3.30 Å and 4 Cu at 3.34 Å", "Ir3": "8 Zr (2 at 2.82, 4 at 2.84 and 2 at 2.88 Å), 4 Ir (2 at 3.24 and 2 at 3.33 Å) and 2 Cu at 3.31 Å", "Cu": "8 Zr (2 at 2.76, 4 at 2.84 and 2 at 2.92 Å), 2 Cu at 3.13 Å and 4 Ir (2 at 3.31 and 2 at 3.34 Å)"}, "lowest_mixture_of_other_formulas": [{"formula": "Zr2IrCu", "space_group": "P2_1/m", "share_of_atoms": 0.667, "formation_energy_eV_per_atom": -0.639, "structure_is_from": "Alexandria"}, {"formula": "ZrIr", "space_group": "Cmcm", "share_of_atoms": 0.333, "formation_energy_eV_per_atom": -0.972, "structure_is_from": "the Materials Project"}], "energy_above_that_mixture_meV_per_atom": 96}, "notes_on_the_results": {"notes": ["DFT reaches this structure both by itself and after a learned potential has taken the relaxation's first steps. No distortion of lower symmetry was looked for, except any that an order of spins or orbitals brings, so the crystal may be unstable against one.", "No lower state came from starting with parallel or opposed spins."]}, "run_times": {"relaxation_and_ground_state": ["The learned potential PET-MAD, first guess at the structure, which DFT may not use (12 atoms): 18 s on 4 vCPUs (AMD EPYC).", "r²SCAN single point, 10 runs (12 atoms): from 11 s (192 k-points, light settings) to 46 s (144 k-points, spin-polarised, light settings) on 4 vCPUs, summing to 4.2 min.", "r²SCAN single point, 5 runs: from 11 s to 45 s (both of those: 24 atoms, 80 k-points, spin-polarised, light settings) on 16 vCPUs, summing to 2.1 min.", "r²SCAN relaxation, 2 runs (12 atoms, 200 k-points): 7 s (2 steps) and 22 s (10 steps) on 16 vCPUs.", "r²SCAN relaxation (12 atoms, 72 k-points, 4 steps): 14 s on 4 vCPUs (AMD EPYC).", "r²SCAN single point with band energies (12 atoms, 192 k-points, bands at 188 k-points): 11 s on 16 vCPUs (AMD EPYC).", "r²SCAN single point with density of states (12 atoms, 135 k-points, 1,080-point k-mesh for the density of states): 9 s on 16 vCPUs (AMD EPYC).", "r²SCAN+SOC single point with density of states (12 atoms, 135 k-points, 1,080-point k-mesh for the density of states): 72 s on 16 vCPUs (Intel Xeon).", "Together these used 84 vCPU-minutes."]}}